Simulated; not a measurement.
{"formula": "CsNbCl6", "space_group": "C2/c", "property": "spin–orbit splittings at the band edges", "method": {"name": "r²SCAN with spin–orbit coupling", "program": "dft", "known_error": "In our tests on 11 semiconductors with no atom heavier than tellurium, r²SCAN's split-off energies were typically 5% under the measured ones (in Carrier and Wei, arXiv:cond-mat/0403409), while its gaps are usually too narrow, and its spin splittings have had only one test against measurement (Sakano et al., arXiv:1205.3005)."}, "notes": ["The bands, and so the gap, were made self-consistent with spin–orbit coupling, with no atom moved.", "The crystal has an inversion, which with time reversal keeps every level twofold, so no band's spins are split.", "Coordinates of k are in the reciprocal axes of the conventional cell.", "The remaining notes are on the crystal's structure and ground state.", "The gap of a halide in r²SCAN+rVV10 is typically 25 to 35% too narrow, by our tests."], "values": {"r²SCAN_gap_without_the_coupling_eV": 2.58, "r²SCAN_gap_with_the_coupling_eV": 2.56, "valence_top_at": "near k = (0.33, 0, −0.17)", "conduction_bottom_at": "zone-boundary point k = (0.5, 0.5, −0.5)", "valence_spin_splitting_meV": 0, "valence_spin_splitting_coefficient_α_eV_Å": 0, "conduction_spin_splitting_meV": 0, "conduction_spin_splitting_coefficient_α_eV_Å": 0}, "structure": {"cell": {"a": 12.072, "b": 6.224, "c": 12.191, "beta": 101.36}, "sites": [["Cs", "4e", 0, 0.1054, 0.25], ["Nb", "4c", 0.25, 0.25, 0], ["Cl", "8f", 0.0794, 0.3947, 0.8971], ["Cl", "8f", 0.1508, 0.0597, 0.538], ["Cl", "8f", 0.2147, 0.4159, 0.1645]], "relaxed_in": "r²SCAN+rVV10", "starting_structure": "a calculated one from the Materials Project"}, "ground_state": {"method": "r²SCAN+rVV10", "program": "dft", "energy_above_hull_meV_per_atom": 0, "magnetic_order": "none"}, "notes_on_the_results": {"notes": ["Without the coupling, neither edge is a threefold level that lies clear of the other bands, so no split-off energy is given."]}, "run_times": {"this_property": ["r²SCAN single point, 2 runs (16 atoms): 8 s (24 k-points) and 16 s (100 k-points) on 4 vCPUs (Intel Xeon 6975P-C).", "r²SCAN single point with band energies, 2 runs (16 atoms, 24 k-points): 11 s (bands at 23 k-points) and 30 s (bands at 65 k-points) on 4 vCPUs.", "r²SCAN+SOC single point with band energies (16 atoms, 24 k-points, with a search for the band edges over many further k-points): 10 s on 16 vCPUs (AMD EPYC).", "Together these used 7.0 vCPU-minutes."]}}